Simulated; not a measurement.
{"formula": "Ba2CaGaTe5", "space_group": "Cmc2_1", "property": "band gap", "method": {"name": "HSE06, without phonons or spin–orbit coupling", "program": "dft", "known_error": "We have no test on such magnets, and in our tests on 44 magnetic insulators of 3d metals HSE06 missed the measured gap by 0.7 eV on average."}, "notes": ["Whether the gap is direct is judged in the zone of the magnetic cell, which is twice as large as the crystal's primitive cell and folds its bands.", "Spin–orbit coupling, which is left out, may narrow or close this gap.", "In our tests on 257 tellurides, it took 0.2 eV off the gap in the median, and up to 0.6.", "HSE06 with spin–orbit coupling isn't set up here for magnets.", "The remaining notes are on the crystal's structure and ground state.", "A non-collinear magnetic order, of which none was calculated, may be lower.", "The ground state's band edges weren't searched for again with spin–orbit coupling, so its gap with that may be too wide. The ground state's two gaps alone don't show whether spin–orbit coupling has inverted the bands.", "r²SCAN+rVV10 can choose the wrong magnetic order, or give one to a crystal that really has none."], "caution": "The crystal's structure or ground state is in some doubt; see the notes after the results.", "values": {"band_gap_eV": 0.55, "gap_type": "indirect", "least_direct_gap_eV": 0.68, "band_gap_with_spin_orbit_eV": null, "sizes_of_the_largest_moments_within_atomic_spheres_μB": {"Te": 0.35}}, "structure": {"cell": {"a": 4.568, "b": 19.424, "c": 14.364}, "sites": [["Ba", "4a", 0, 0.1196, 0], ["Ba", "4a", 0, 0.1355, 0.3388], ["Ca", "4a", 0, 0.1814, 0.6651], ["Ga", "4a", 0, 0.4572, 0.2796], ["Te", "4a", 0, 0.0164, 0.6801], ["Te", "4a", 0, 0.3161, 0.0134], ["Te", "4a", 0, 0.3251, 0.3236], ["Te", "4a", 0, 0.338, 0.665], ["Te", "4a", 0, 0.5177, 0.4423]], "relaxed_in": "r²SCAN+rVV10", "starting_structure": "a calculated one from the Alexandria database"}, "ground_state": {"method": "r²SCAN+rVV10", "program": "dft", "energy_above_hull_meV_per_atom": 87, "band_gap_eV": 0.22, "band_gap_with_spin_orbit_eV": 0.12, "magnetic_order": "antiferromagnetic"}, "notes_on_the_results": {"notes": ["The remaining notes are on the crystal's structure and ground state.", "The crystal's relaxation moved far from the starting structure.", "In its magnetic order, a distortion shifts atoms by up to 0.01 Å, which is averaged out in the structure that is given."]}, "run_times": {"this_property": ["HSE06 single point with band energies, 3 runs (36 atoms, 4 k-points, spin-polarised): from 6.0 min (bands at 9 k-points) to 9.4 min (bands at 10 k-points) on 32 vCPUs (Intel Xeon), summing to 24 min."]}}